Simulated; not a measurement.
{"formula": "HgCd3Te4", "space_group": "P-4m2", "property": "self-trapping of a carrier as a small polaron", "of": {"carrier": "electron"}, "method": {"name": "r²SCAN+rVV10 supercell at one k-point, searched from several distortions in PBEsol, with the carrier's self-interaction avoided by taking its energy from an orbital of the distorted, neutral cell and its forces from a run with a twentieth of it", "program": "VASP 6.6.1, with our DFT code for the permittivities", "known_error": "In 34 cases in oxides and halides, of which only three were free holes, it agreed with measurement on whether a carrier traps itself."}, "notes": ["A starting distortion around a single atom was calculated for Hg and Cd, and for no other element.", "Only a few of the crystal's bonds and sites were distorted, so a trap elsewhere isn't ruled out.", "The values leave out spin–orbit coupling.", "The remaining notes are on the crystal's structure and ground state.", "The ground state's two gaps alone don't show whether spin–orbit coupling has inverted the bands.", "Without spin–orbit coupling, a narrow gap in r²SCAN+rVV10 of a compound of Sb, Te, Hg or Tl can be too wide as well as too narrow.", "With spin–orbit coupling a gap in r²SCAN+rVV10 is usually too narrow, unless the bands are inverted, so it needn't be nearer the real one than the gap without."], "values": {"trapping_energy_eV": 0.0}, "structure": {"cell": {"a": 4.611, "c": 13.03}, "sites": [["Hg", "1a", 0, 0, 0], ["Cd", "1d", 0, 0, 0.5], ["Cd", "2f", 0.5, 0.5, 0.2501], ["Te", "2g", 0, 0.5, 0.1256], ["Te", "2g", 0, 0.5, 0.625]], "relaxed_in": "r²SCAN+rVV10", "starting_structure": "a calculated one from the Alexandria database"}, "ground_state": {"method": "r²SCAN+rVV10", "program": "our DFT code", "energy_above_hull_meV_per_atom": 3, "magnetic_order": "none"}, "notes_on_the_results": {"notes": ["The supercell has 48 atoms, and its images lie 10.3 Å apart. In that cell, at one mean-value k-point, away from Γ, VASP relaxed three starting distortions with PBEsol, in which none bound the electron, and then the likeliest of them with r²SCAN+rVV10. In r²SCAN+rVV10, at that k-point, the undistorted cell's lowest empty orbital is 54% on Te, 30% on Hg and 16% on Cd, counting only what lies within spheres about the atoms, which would miss much of it if it is s-like.", "No self-trapped electron was found. From the likeliest starting structure it spread too far to count as localised in both functionals, even when the forces that it exerts on the atoms were artificially increased. So the trapping energy is given as 0. A large polaron, wider than the cell, isn't ruled out."]}, "run_times": {"this_property": ["Our DFT code, r²SCAN single point, 2 runs (8 atoms): 8 s (32 k-points) and 12 s (128 k-points) on 4 vCPUs (AMD EPYC).", "Our DFT code, r²SCAN single point with band energies, 2 runs (8 atoms, 100 k-points): 11 s (bands at 3 k-points) and 29 s (bands at 63 k-points) on 4 vCPUs (AMD EPYC).", "Our DFT code, r²SCAN DFPT Γ-point phonons, permittivity and Born charges with their ground state (8 atoms, 128 k-points, further k-points of its own for the field's response): 83 s on 16 vCPUs (AMD EPYC).", "pydefect, finite-size charge corrections: 2 s on 4 vCPUs (Intel Xeon)."]}}